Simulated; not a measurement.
{"formula": "Ca4Ni4Ge3", "space_group": "Cmcm", "property": "Bader charges", "method": {"name": "r²SCAN, with Bader's analysis of the density", "program": "our DFT code", "known_error": "In our tests on over 100 crystals, our DFT code's and VASP's mean charges of an element differed by 0.01 e in the median, and by about 0.3 e at most, in perchlorates, where our DFT code's match a calculation with all the electrons."}, "notes": ["Sites are numbered by element in the order of the structure's list, and are given only where an element's atoms differ by 0.05 e or more.", "A Bader charge is not an oxidation state: in a salt it's usually smaller, and in an alloy it also counts how the atoms share the space.", "Our own script averages the atoms' charges, and gives any maximum of the density on a bond between two like atoms of a non-metal or metalloid to those atoms.", "Electrons between the atoms, as in an electride, count as an atom's unless the density has a maximum there."], "values": {"mean_charges_e": {"Ca": 1.34, "Ni": -0.6, "Ge": -0.98}, "charges_of_unlike_sites_e": {"Ca1": 1.38, "Ca2": 1.32, "Ca3": 1.33, "Ni1": -0.68, "Ni2": -0.53, "Ge1": -1.57, "Ge2": -0.69}, "mean_basin_volumes_Å3": {"Ca": 14.5, "Ni": 18.5, "Ge": 26.4}}, "structure": {"cell": {"a": 4.151, "b": 10.354, "c": 19.668}, "sites": [["Ca", "4a", 0, 0, 0], ["Ca", "4c", 0, 0.2697, 0.25], ["Ca", "8f", 0, 0.4427, 0.6501], ["Ni", "8f", 0, 0.1556, 0.6426], ["Ni", "8f", 0, 0.2715, 0.5338], ["Ge", "4c", 0, 0.9669, 0.25], ["Ge", "8f", 0, 0.2846, 0.0869]], "relaxed_in": "r²SCAN", "starting_structure": "a calculated one from the Materials Project"}, "ground_state": {"method": "r²SCAN", "program": "our DFT code", "energy_above_hull_meV_per_atom": 0, "magnetic_order": "none"}, "run_times": {"this_property": ["Our DFT code, r²SCAN single point with Bader charges (22 atoms, 216 k-points): 43 s on 16 vCPUs (AMD EPYC)."]}}